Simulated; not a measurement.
{"formula": "Ba2Ti2O5", "space_group": "P4/mmm", "property": "Bader charges", "method": {"name": "r²SCAN+U (U = 1.4 eV on Ti), with Bader's analysis of the density", "program": "our DFT code", "known_error": "In our tests on over 100 crystals, our DFT code's and VASP's mean charges of an element differed by 0.01 e in the median, and by about 0.3 e at most, in perchlorates, where our DFT code's match a calculation with all the electrons."}, "notes": ["Sites are numbered by element in the order of the structure's list, and are given only where an element's atoms differ by 0.05 e or more.", "A Bader charge is not an oxidation state: in a salt it's usually smaller, and in an alloy it also counts how the atoms share the space.", "Our own script averages the atoms' charges, and gives any maximum of the density on a bond between two like atoms of a non-metal or metalloid to those atoms.", "Electrons between the atoms, as in an electride, count as an atom's unless the density has a maximum there.", "The remaining notes are on the crystal's structure and ground state.", "r²SCAN+U can choose the wrong magnetic order, or give one to a crystal that really has none.", "A U can give moments to a compound with one d electron that really has none, as it does the metal SrVO₃, and VO₂, whose ions really pair."], "caution": "The crystal's structure or ground state is in some doubt; see the notes after the results.", "structure": {"cell": {"a": 3.981, "c": 8.2}, "sites": [["Ba", "1a", 0, 0, 0], ["Ba", "1b", 0, 0, 0.5], ["Ti", "2h", 0.5, 0.5, 0.2396], ["O", "1c", 0.5, 0.5, 0], ["O", "4i", 0, 0.5, 0.2575]], "relaxed_in": "r²SCAN+U (U = 1.4 eV on Ti)", "starting_structure": "a calculated one from the Open Quantum Materials Database"}, "values": {"mean_charges_e": {"Ba": 1.46, "Ti": 1.94, "O": -1.36}, "charges_of_unlike_sites_e": {"Ba1": 1.56, "Ba2": 1.36}, "mean_basin_volumes_Å3": {"Ba": 22.1, "Ti": 10.5, "O": 12.9}}, "ground_state": {"method": "r²SCAN+U", "program": "our DFT code", "energy_above_hull_meV_per_atom": 60, "magnetic_order": "antiferromagnetic"}, "notes_on_the_results": {"notes": ["The remaining notes are on the crystal's structure and ground state.", "Another structure of this formula, one from the Materials Project in space group Imma, lies 12 meV per atom below the crystal.", "The lowest calculated mixture of competing phases rests on the fitted energy of Ti, with which that metal's compounds are usually off by 0.1 eV for each of its atoms, and seldom by over 0.3. Alloys and other metal-rich compounds of Ti are left out in r²SCAN+U, and one of them might lower the mixture.", "The crystal comes out as a metal with its U, which suits insulators: a U favours moments, and an order of charges or orbitals that would open a gap can be missed."]}, "run_times": {"this_property": ["Our DFT code, r²SCAN+U single point with Bader charges (18 atoms, 400 k-points, spin-polarised): 21 s on 16 vCPUs (AMD EPYC)."]}}